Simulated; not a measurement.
{"formula": "BaSrSn4", "space_group": "F-43m", "property": "relaxed structure and formation energy", "method": {"name": "r²SCAN", "program": "dft", "known_error": "On alloys and other crystals with few anions or none in our tests, it missed measured formation enthalpies by 0.05 eV per atom and volumes by 1.5% on average. Its competing phases and elements may have used any of our builds. Put on one zero, their energies agreed within 0.13 meV per atom in nine of ten, but about one magnetic run in fifty ended in another state."}, "notes": ["A learned potential took the relaxation's first steps, and DFT finished it. No distortion of lower symmetry was looked for, except any that an order of spins or orbitals brings, so the crystal may be unstable against one.", "The values with spin–orbit coupling rest on a further run, with no atom moved. All the others leave it out.", "The hull is built from a list of measured and predicted phases of these elements, in the same method. Most of those were relaxed by a learned potential and then loosely by DFT, which in a few left the potential's cell as it was.", "The states at the Fermi level are averaged over about 0.1 eV.", "The formation energy is relative to bcc Ba, fcc Sr (ferromagnetic in r²SCAN, unlike the real metal; the moments lower that metal by about 8 meV per Sr atom) and grey Sn.", "r²SCAN puts grey tin, the reference for Sn, about 0.1 eV per atom too far below white tin, the metal (against the real difference in Mehl et al., arXiv:2010.07168). So a metal's formation energy can be about 0.1 eV too high for each Sn atom, as our fit to measured intermetallics also finds, with a wide scatter. That changes its energy above the hull only where elemental Sn is a competing phase."], "values": {"formation_energy_eV_per_atom": -0.516, "energy_above_hull_meV_per_atom": 134, "cohesive_energy_eV_per_atom": 3.33, "band_gap_eV": 0.0, "states_at_fermi_level_per_eV_per_atom": 0.08, "unenhanced_sommerfeld_coefficient_mJ_per_K2_per_mol_of_atoms": 0.2, "density_g_per_cm3": 6.09, "volume_Å3_per_atom": 31.83, "magnetic_order": "none", "formation_energy_with_spin_orbit_eV_per_atom": -0.515, "band_gap_with_spin_orbit_eV": 0.0, "states_at_fermi_level_with_spin_orbit_per_eV_per_atom": 0.07, "dimensions_of_bonding": 3, "is_polar": false, "nearest_neighbours_Å": {"Sn–Sn": 3.09, "Ba–Sn": 3.78, "Sr–Sn": 3.81}, "neighbours": {"Ba": "12 Sn at 3.78 Å and 4 Sr at 3.96 Å", "Sr": "12 Sn at 3.81 Å and 4 Ba at 3.96 Å", "Sn": "6 Sn (3 at 3.09 and 3 at 3.38 Å), 3 Ba at 3.78 Å and 3 Sr at 3.81 Å"}, "lowest_mixture_of_other_formulas": [{"formula": "BaSn2", "space_group": "P-3m1", "share_of_atoms": 0.5, "formation_energy_eV_per_atom": -0.696, "structure_is_from": "the Materials Project"}, {"formula": "SrSn2", "space_group": "P6_3mc", "share_of_atoms": 0.5, "formation_energy_eV_per_atom": -0.604, "structure_is_by_analogy": true}], "energy_above_that_mixture_meV_per_atom": 134}, "structure": {"cell": {"a": 9.141}, "sites": [["Ba", "4a", 0, 0, 0], ["Sr", "4c", 0.25, 0.25, 0.25], ["Sn", "16e", 0.6306, 0.6306, 0.6306]], "relaxed_in": "r²SCAN", "before_relaxation": {"source": "a calculated one from the Alexandria database", "space_group": "F-43m", "cell": {"a": 9.151}, "sites": [["Ba", "4a", 0, 0, 0], ["Sr", "4c", 0.25, 0.25, 0.25], ["Sn", "16e", 0.6247, 0.6247, 0.6247]]}}, "notes_on_the_results": {"notes": ["Another structure of this formula, one built by analogy with a form of BaSrSb₄, in space group P2/m, lies 129 meV per atom below the crystal. That structure has a formation energy of −0.644 eV per atom and 34.6 Å³ per atom, and is listed with 6 atoms in its primitive cell. On its own mesh of k-points, that structure's gap is 0.2 eV in r²SCAN (a full calculation, which looks between those k-points, may find it up to 1 eV narrower, or closed).", "No moments survive from a start with parallel spins. The first, coarse run had moments, which died in the relaxation.", "It has no gap, as the valence and conduction bands overlap, by at least 0.32 eV.", "With spin–orbit coupling it has no gap, as the valence and conduction bands overlap by at least 0.12 eV. Without it there is none, as they overlap by at least 0.32 eV. The two overlaps come from different k-points, so a change in them needn't all be the coupling's."]}, "run_times": {"relaxation_and_ground_state": ["The learned potential PET-MAD, first guess at the structure, which DFT may not use (6 atoms): 11 s on 4 vCPUs (AMD EPYC).", "r²SCAN single point, 4 runs (6 atoms): from 7 s (6×6×6 k-mesh, light settings) to 12 s (4×4×4 k-mesh, spin-polarised) on 4 vCPUs (AMD EPYC), summing to 36 s.", "r²SCAN relaxation, 3 runs (6 atoms): from 16 s (8×8×8 k-mesh, 4 steps) to 34 s (6×6×6 k-mesh, spin-polarised, 7 steps) on 4 vCPUs (AMD EPYC), summing to 80 s.", "r²SCAN single point with band energies, 4 runs (6 atoms, 6×6×6 k-mesh): from 7 s (bands at 6 k-points) to 27 s (bands at 145 k-points) on 4 vCPUs (AMD EPYC), summing to 61 s.", "r²SCAN single point with density of states (6 atoms, 5×5×5 k-mesh, 10×10×10 k-mesh for the density of states): 14 s on 4 vCPUs (AMD EPYC).", "r²SCAN+SOC single point with density of states (6 atoms, 5×5×5 k-mesh, 10×10×10 k-mesh for the density of states): 16 s on 16 vCPUs (AMD EPYC).", "r²SCAN+SOC single point with band energies (6 atoms, 5×5×5 k-mesh, bands at 10 k-points): 14 s on 4 vCPUs (AMD EPYC).", "Together these used 19 vCPU-minutes."]}}